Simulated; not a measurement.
{"series": "Ions by the loss of H from MHBr2, in the gas", "what_changes": "the central atom, M", "about": "These values are gathered from the members' own records, and the series may have further members that aren't given here. A pair of members is compared in the methods that have both. The methods disagree on it if two put it in opposite orders, each by more than any stated margin, and it's otherwise too close to tell if one is within that margin. Signs are counted likewise. A percentage is null where the mean size is within the margin. Agreement between methods doesn't show that they're right.", "quantities": [{"quantity": "the threshold at 0 K of dissociative attachment, with the electron on what is lost, in eV", "methods_and_checks": ["A threshold is the least energy that an electron has to bring for the parts at rest, with no barrier or resonance calculated, and a negative one means that the step gives out energy. Single points in PySCF, in a triple-zeta basis with diffuse functions (quadruple zeta for CCSD(T)), on ωB97X-D3(BJ) structures, with a shared spin–orbit shift and, unless the value is vertical, zero-point energy. A member may never have been made. Each ion has the lowest form that any start reached. Other isomers weren't searched for, and may lie lower. Thresholds of attachment aren't checked against measurements."], "members": [{"member": "e⁻ + BHBr2 → BBr2 + H⁻", "ωB97M-V": 3.7, "PBE0-D3(BJ)": 3.64, "r²SCAN-D4": 3.48, "B2GP-PLYP-D3(BJ)": 3.81, "CCSD(T)": 3.67}, {"member": "e⁻ + AlHBr2 → AlBr2 + H⁻", "ωB97M-V": 2.77, "PBE0-D3(BJ)": 2.69, "r²SCAN-D4": 2.63, "B2GP-PLYP-D3(BJ)": 2.88, "CCSD(T)": 2.8}, {"member": "e⁻ + GaHBr2 → GaBr2 + H⁻", "ωB97M-V": 2.4, "PBE0-D3(BJ)": 2.44, "r²SCAN-D4": 2.38, "B2GP-PLYP-D3(BJ)": 2.58, "CCSD(T)": 2.5}, {"member": "e⁻ + InHBr2 → InBr2 + H⁻", "ωB97M-V": 2.05, "PBE0-D3(BJ)": 2.05, "r²SCAN-D4": 1.98, "B2GP-PLYP-D3(BJ)": 2.14, "CCSD(T)": 2.08}, {"member": "e⁻ + CHBr2 → CBr2 + H⁻", "ωB97M-V": 2.96, "PBE0-D3(BJ)": 3.24, "r²SCAN-D4": 3.11, "B2GP-PLYP-D3(BJ)": 3.23, "CCSD(T)": 2.95}, {"member": "e⁻ + SiHBr2 → SiBr2 + H⁻", "ωB97M-V": 1.12, "PBE0-D3(BJ)": 1.49, "r²SCAN-D4": 1.53, "B2GP-PLYP-D3(BJ)": 1.5, "CCSD(T)": 1.29}, {"member": "e⁻ + GeHBr2 → GeBr2 + H⁻", "ωB97M-V": 0.55, "PBE0-D3(BJ)": 0.77, "r²SCAN-D4": 0.78, "B2GP-PLYP-D3(BJ)": 0.78, "CCSD(T)": 0.64}, {"member": "e⁻ + SnHBr2 → SnBr2 + H⁻", "ωB97M-V": 0.36, "PBE0-D3(BJ)": 0.5, "r²SCAN-D4": 0.5, "B2GP-PLYP-D3(BJ)": 0.44, "CCSD(T)": 0.34}, {"member": "e⁻ + NHBr2 → NBr2 + H⁻", "ωB97M-V": 2.77, "PBE0-D3(BJ)": 2.73, "r²SCAN-D4": 2.52, "B2GP-PLYP-D3(BJ)": 2.92, "CCSD(T)": 2.78}, {"member": "e⁻ + PHBr2 → PBr2 + H⁻", "ωB97M-V": 2.3, "PBE0-D3(BJ)": 2.32, "r²SCAN-D4": 2.2, "B2GP-PLYP-D3(BJ)": 2.44, "CCSD(T)": 2.34}, {"member": "e⁻ + AsHBr2 → AsBr2 + H⁻", "ωB97M-V": 1.97, "PBE0-D3(BJ)": 2.05, "r²SCAN-D4": 1.97, "B2GP-PLYP-D3(BJ)": 2.14, "CCSD(T)": 2.04}, {"member": "e⁻ + SbHBr2 → SbBr2 + H⁻", "ωB97M-V": 1.78, "PBE0-D3(BJ)": 1.88, "r²SCAN-D4": 1.8, "B2GP-PLYP-D3(BJ)": 1.96, "CCSD(T)": 1.85}], "agreement": {"margin": 0.05, "all methods": {"on_each_member's_sign": {"agree": 12, "disagree": 0}, "on_each_pair's_order": {"agree": 64, "disagree": 0, "too_close_to_tell": 2}}, "PBE0-D3(BJ) against ωB97M-V": {"on_each_member's_sign": {"agree": 12, "disagree": 0}, "on_each_pair's_order": {"agree": 64, "disagree": 0, "too_close_to_tell": 2}, "mean_difference": 0.0892, "mean_absolute_difference_as_percent_of_the_mean_size": 5.8, "mean_absolute_difference_in_changes_between_members_as_percent_of_their_mean_size": 14.1}, "r²SCAN-D4 against ωB97M-V": {"on_each_member's_sign": {"agree": 12, "disagree": 0}, "on_each_pair's_order": {"agree": 64, "disagree": 0, "too_close_to_tell": 2}, "mean_difference": 0.0125, "mean_absolute_difference_as_percent_of_the_mean_size": 7.1, "mean_absolute_difference_in_changes_between_members_as_percent_of_their_mean_size": 19.4}, "B2GP-PLYP-D3(BJ) against ωB97M-V": {"on_each_member's_sign": {"agree": 12, "disagree": 0}, "on_each_pair's_order": {"agree": 64, "disagree": 0, "too_close_to_tell": 2}, "mean_difference": 0.174, "mean_absolute_difference_as_percent_of_the_mean_size": 8.5, "mean_absolute_difference_in_changes_between_members_as_percent_of_their_mean_size": 8.2}, "CCSD(T) against ωB97M-V": {"on_each_member's_sign": {"agree": 12, "disagree": 0}, "on_each_pair's_order": {"agree": 64, "disagree": 0, "too_close_to_tell": 2}, "mean_difference": 0.0458, "mean_absolute_difference_as_percent_of_the_mean_size": 2.7, "mean_absolute_difference_in_changes_between_members_as_percent_of_their_mean_size": 5.8}}}, {"quantity": "the threshold at 0 K of dissociative ionisation, in eV", "methods_and_checks": ["A threshold is the least energy that an electron has to bring for the parts at rest, with no barrier or resonance calculated, and a negative one means that the step gives out energy. Single points in PySCF, in a triple-zeta basis with diffuse functions (quadruple zeta for CCSD(T)), on ωB97X-D3(BJ) structures, with a shared spin–orbit shift and, unless the value is vertical, zero-point energy. A member may never have been made. Each ion has the lowest form that any start reached. Other isomers weren't searched for, and may lie lower. The check that follows covers only the members that are marked as within it. On 16 measured thresholds of dissociative ionisation (of halomethanes, three hydrides and three carbonyls), ωB97M-V is off by a mean of 0.25 eV (2.1%), which passes the limit of 3% that was set beforehand, as do its trends."], "members": [{"member": "e⁻ + BHBr2 → BBr2⁺ + H + 2 e⁻", "ωB97M-V": 11.47, "PBE0-D3(BJ)": 11.43, "r²SCAN-D4": 11.41, "B2GP-PLYP-D3(BJ)": 11.39, "CCSD(T)": 11.51}, {"member": "e⁻ + AlHBr2 → AlBr2⁺ + H + 2 e⁻", "ωB97M-V": 11.02, "PBE0-D3(BJ)": 10.93, "r²SCAN-D4": 10.99, "B2GP-PLYP-D3(BJ)": 10.92, "CCSD(T)": 11.07}, {"member": "e⁻ + GaHBr2 → GaBr2⁺ + H + 2 e⁻", "ωB97M-V": 10.99, "PBE0-D3(BJ)": 10.88, "r²SCAN-D4": 11.01, "B2GP-PLYP-D3(BJ)": 10.87, "CCSD(T)": 11.02}, {"member": "e⁻ + InHBr2 → InBr2⁺ + H + 2 e⁻", "ωB97M-V": 10.61, "PBE0-D3(BJ)": 10.47, "r²SCAN-D4": 10.58, "B2GP-PLYP-D3(BJ)": 10.45, "CCSD(T)": 10.61}, {"member": "e⁻ + CHBr2 → CBr2⁺ + H + 2 e⁻", "ωB97M-V": 12.53, "PBE0-D3(BJ)": 12.45, "r²SCAN-D4": 12.37, "B2GP-PLYP-D3(BJ)": 12.39, "CCSD(T)": 12.51}, {"member": "e⁻ + SiHBr2 → SiBr2⁺ + H + 2 e⁻", "ωB97M-V": 11.16, "PBE0-D3(BJ)": 11.18, "r²SCAN-D4": 11.21, "B2GP-PLYP-D3(BJ)": 11.15, "CCSD(T)": 11.27}, {"member": "e⁻ + GeHBr2 → GeBr2⁺ + H + 2 e⁻", "ωB97M-V": 10.95, "PBE0-D3(BJ)": 10.89, "r²SCAN-D4": 10.96, "B2GP-PLYP-D3(BJ)": 10.87, "CCSD(T)": 11.02}, {"member": "e⁻ + SnHBr2 → SnBr2⁺ + H + 2 e⁻", "ωB97M-V": 10.6, "PBE0-D3(BJ)": 10.47, "r²SCAN-D4": 10.54, "B2GP-PLYP-D3(BJ)": 10.43, "CCSD(T)": 10.6}, {"member": "e⁻ + NHBr2 → NBr2⁺ + H + 2 e⁻", "ωB97M-V": 13.12, "PBE0-D3(BJ)": 12.94, "r²SCAN-D4": 12.76, "B2GP-PLYP-D3(BJ)": 12.9, "CCSD(T)": 13.02}, {"member": "e⁻ + PHBr2 → PBr2⁺ + H + 2 e⁻", "ωB97M-V": 11.43, "PBE0-D3(BJ)": 11.39, "r²SCAN-D4": 11.35, "B2GP-PLYP-D3(BJ)": 11.34, "CCSD(T)": 11.47}, {"member": "e⁻ + AsHBr2 → AsBr2⁺ + H + 2 e⁻", "ωB97M-V": 11.14, "PBE0-D3(BJ)": 11.05, "r²SCAN-D4": 11.04, "B2GP-PLYP-D3(BJ)": 11.0, "CCSD(T)": 11.14}, {"member": "e⁻ + SbHBr2 → SbBr2⁺ + H + 2 e⁻", "ωB97M-V": 10.69, "PBE0-D3(BJ)": 10.57, "r²SCAN-D4": 10.58, "B2GP-PLYP-D3(BJ)": 10.52, "CCSD(T)": 10.65}], "agreement": {"margin": 0.05, "all methods": {"on_each_member's_sign": {"agree": 12, "disagree": 0}, "on_each_pair's_order": {"agree": 56, "disagree": 0, "too_close_to_tell": 10}}, "PBE0-D3(BJ) against ωB97M-V": {"on_each_member's_sign": {"agree": 12, "disagree": 0}, "on_each_pair's_order": {"agree": 60, "disagree": 0, "too_close_to_tell": 6}, "mean_difference": -0.0883, "mean_absolute_difference_as_percent_of_the_mean_size": 0.8, "mean_absolute_difference_in_changes_between_members_as_percent_of_their_mean_size": 7.7}, "r²SCAN-D4 against ωB97M-V": {"on_each_member's_sign": {"agree": 12, "disagree": 0}, "on_each_pair's_order": {"agree": 56, "disagree": 0, "too_close_to_tell": 10}, "mean_difference": -0.0758, "mean_absolute_difference_as_percent_of_the_mean_size": 0.8, "mean_absolute_difference_in_changes_between_members_as_percent_of_their_mean_size": 14.0}, "B2GP-PLYP-D3(BJ) against ωB97M-V": {"on_each_member's_sign": {"agree": 12, "disagree": 0}, "on_each_pair's_order": {"agree": 60, "disagree": 0, "too_close_to_tell": 6}, "mean_difference": -0.123, "mean_absolute_difference_as_percent_of_the_mean_size": 1.1, "mean_absolute_difference_in_changes_between_members_as_percent_of_their_mean_size": 7.9}, "CCSD(T) against ωB97M-V": {"on_each_member's_sign": {"agree": 12, "disagree": 0}, "on_each_pair's_order": {"agree": 58, "disagree": 0, "too_close_to_tell": 8}, "mean_difference": 0.015, "mean_absolute_difference_as_percent_of_the_mean_size": 0.4, "mean_absolute_difference_in_changes_between_members_as_percent_of_their_mean_size": 7.7}}}, {"quantity": "the threshold at 0 K of dissociative attachment, with the electron on what remains, in eV", "methods_and_checks": ["A threshold is the least energy that an electron has to bring for the parts at rest, with no barrier or resonance calculated, and a negative one means that the step gives out energy. Single points in PySCF, in a triple-zeta basis with diffuse functions (quadruple zeta for CCSD(T)), on ωB97X-D3(BJ) structures, with a shared spin–orbit shift and, unless the value is vertical, zero-point energy. A member may never have been made. Each ion has the lowest form that any start reached. Other isomers weren't searched for, and may lie lower. Thresholds of attachment aren't checked against measurements."], "members": [{"member": "e⁻ + BHBr2 → BBr2⁻ + H", "ωB97M-V": 2.77, "PBE0-D3(BJ)": 2.77, "r²SCAN-D4": 2.78, "B2GP-PLYP-D3(BJ)": 2.83, "CCSD(T)": 2.68}, {"member": "e⁻ + AlHBr2 → AlBr2⁻ + H", "ωB97M-V": 0.95, "PBE0-D3(BJ)": 0.9, "r²SCAN-D4": 1.07, "B2GP-PLYP-D3(BJ)": 0.99, "CCSD(T)": 1.02}, {"member": "e⁻ + GaHBr2 → GaBr2⁻ + H", "ωB97M-V": 0.0, "PBE0-D3(BJ)": -0.01, "r²SCAN-D4": 0.07, "B2GP-PLYP-D3(BJ)": 0.01, "CCSD(T)": 0.06}, {"member": "e⁻ + InHBr2 → InBr2⁻ + H", "ωB97M-V": -0.49, "PBE0-D3(BJ)": -0.57, "r²SCAN-D4": -0.54, "B2GP-PLYP-D3(BJ)": -0.68, "CCSD(T)": -0.57}, {"member": "e⁻ + CHBr2 → CBr2⁻ + H", "ωB97M-V": 1.84, "PBE0-D3(BJ)": 1.8, "r²SCAN-D4": 1.7, "B2GP-PLYP-D3(BJ)": 1.79, "CCSD(T)": 1.75}, {"member": "e⁻ + SiHBr2 → SiBr2⁻ + H", "ωB97M-V": 0.54, "PBE0-D3(BJ)": 0.53, "r²SCAN-D4": 0.63, "B2GP-PLYP-D3(BJ)": 0.58, "CCSD(T)": 0.56}, {"member": "e⁻ + GeHBr2 → GeBr2⁻ + H", "ωB97M-V": -0.3, "PBE0-D3(BJ)": -0.3, "r²SCAN-D4": -0.24, "B2GP-PLYP-D3(BJ)": -0.3, "CCSD(T)": -0.28}, {"member": "e⁻ + SnHBr2 → SnBr2⁻ + H", "ωB97M-V": -0.62, "PBE0-D3(BJ)": -0.65, "r²SCAN-D4": -0.59, "B2GP-PLYP-D3(BJ)": -0.73, "CCSD(T)": -0.66}, {"member": "e⁻ + NHBr2 → NBr2⁻ (as loosely held pieces) + H", "note": "NBr2⁻ has 1 stretched or broken N–Br bond (4.89 Å). Without the long bond, its pieces are NBr (Hirshfeld charge -0.16) and Br (Hirshfeld charge -0.83). So this value isn't comparable with an intact ion's.", "ωB97M-V": 1.22, "PBE0-D3(BJ)": 1.05, "r²SCAN-D4": 0.86, "B2GP-PLYP-D3(BJ)": 1.12, "CCSD(T)": 1.2}, {"member": "e⁻ + PHBr2 → PBr2⁻ + H", "ωB97M-V": 1.22, "PBE0-D3(BJ)": 1.21, "r²SCAN-D4": 1.26, "B2GP-PLYP-D3(BJ)": 1.2, "CCSD(T)": 1.19}, {"member": "e⁻ + AsHBr2 → AsBr2⁻ + H", "note": "The methods disagree on the spin of AsBr2⁻: the triplet is lower in PBE0-D3(BJ) and r²SCAN-D4, by up to 0.12 eV. The relaxed AsBr2⁻ is taken as the singlet in every method.", "ωB97M-V": 0.82, "PBE0-D3(BJ)": 0.85, "r²SCAN-D4": 0.91, "B2GP-PLYP-D3(BJ)": 0.81, "CCSD(T)": 0.81}, {"member": "e⁻ + SbHBr2 → SbBr2⁻ + H", "note": "The methods disagree on the spin of SbBr2⁻: the singlet is lower in ωB97M-V, by up to 0.03 eV. The relaxed SbBr2⁻ is taken as the triplet in every method.", "ωB97M-V": 0.59, "PBE0-D3(BJ)": 0.49, "r²SCAN-D4": 0.49, "B2GP-PLYP-D3(BJ)": 0.52, "CCSD(T)": 0.58}], "agreement": {"margin": 0.05, "all methods": {"on_each_member's_sign": {"agree": 11, "disagree": 0, "too_close_to_tell": 1}, "on_each_pair's_order": {"agree": 60, "disagree": 1, "too_close_to_tell": 5}}, "PBE0-D3(BJ) against ωB97M-V": {"on_each_member's_sign": {"agree": 11, "disagree": 0, "too_close_to_tell": 1}, "on_each_pair's_order": {"agree": 63, "disagree": 0, "too_close_to_tell": 3}, "mean_difference": -0.0392, "mean_absolute_difference_as_percent_of_the_mean_size": 4.7, "mean_absolute_difference_in_changes_between_members_as_percent_of_their_mean_size": 5.2}, "r²SCAN-D4 against ωB97M-V": {"on_each_member's_sign": {"agree": 11, "disagree": 0, "too_close_to_tell": 1}, "on_each_pair's_order": {"agree": 61, "disagree": 1, "too_close_to_tell": 4}, "mean_difference": -0.0117, "mean_absolute_difference_as_percent_of_the_mean_size": 10.2, "mean_absolute_difference_in_changes_between_members_as_percent_of_their_mean_size": 12.3}, "B2GP-PLYP-D3(BJ) against ωB97M-V": {"on_each_member's_sign": {"agree": 11, "disagree": 0, "too_close_to_tell": 1}, "on_each_pair's_order": {"agree": 63, "disagree": 0, "too_close_to_tell": 3}, "mean_difference": -0.0333, "mean_absolute_difference_as_percent_of_the_mean_size": 6.2, "mean_absolute_difference_in_changes_between_members_as_percent_of_their_mean_size": 7.4}, "CCSD(T) against ωB97M-V": {"on_each_member's_sign": {"agree": 11, "disagree": 0, "too_close_to_tell": 1}, "on_each_pair's_order": {"agree": 64, "disagree": 0, "too_close_to_tell": 2}, "mean_difference": -0.0167, "mean_absolute_difference_as_percent_of_the_mean_size": 4.8, "mean_absolute_difference_in_changes_between_members_as_percent_of_their_mean_size": 5.5}}}]}